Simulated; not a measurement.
{"formula": "YUO4", "space_group": "R-3m", "property": "magnetic ordering temperature, exchange couplings and magnons", "method": {"name": "r²SCAN+U (U = 1 eV on uranium) fit to collinear orders' energies, with a classical Monte Carlo", "program": "The DFT code and UppASD 6.0.2", "known_error": "Our tests had too few crystals with such spins to give its error."}, "notes": ["The couplings are from the energies of collinear orders, with the relaxed crystal held. 16 runs were made, in cells of up to 24 atoms. The k-meshes have 30 to 100 points. The order's distortion, which is averaged out of the structure, is left out of these runs too. It lowers the calculated order, so the model can understate that order's stability and its ordering temperature.", "The Curie–Weiss temperature is much rougher than an ordering temperature, and can have the wrong sign where couplings compete.", "With the same couplings, quantum spins S would have mean-field and Curie–Weiss temperatures (S + 1)/S times as large as these classical ones.", "With a U the couplings and magnons may still be too strong. Classical spins order too low, which can hide that in the temperature.", "The remaining notes are on the crystal's structure and ground state.", "The ground state's moments on uranium are the spins alone, without the orbital moments that spin–orbit coupling brings. The real moments on uranium, and their order, may be quite different, or they may vanish.", "An order of f orbitals can distort a crystal far more here than it really does.", "In our tests on UO₂, CeO₂ and CeF₃, the gap in r²SCAN+U was about 1 to 3 eV too narrow (against the measured gaps in Chen and Kaltsoyannis, J. Phys. Chem. C 126, 11426, 2022; Lukens et al., Chemical Science, 2023; and Itoh et al., Journal of Luminescence, 2009).", "With spin–orbit coupling a gap in r²SCAN+U is usually too narrow, so it needn't be nearer the real one than the gap without.", "r²SCAN+U can choose the wrong magnetic order, or give one to a crystal that really has none."], "caution": "Some of these results are doubtful; see the notes after them.", "structure": {"cell": {"a": 3.866, "c": 17.867}, "sites": [["Y", "3a", 0, 0, 0], ["U", "3b", 0, 0, 0.5], ["O", "6c", 0, 0, 0.1312], ["O", "6c", 0, 0, 0.3808]], "relaxed_in": "r²SCAN+U (U = 1 eV on uranium)", "starting_structure": "a calculated one from the Alexandria database"}, "values": {"neel_temperature_K": null}, "ground_state": {"method": "r²SCAN+U", "program": "dft", "energy_above_hull_meV_per_atom": 0, "magnetic_order": "antiferromagnetic"}, "notes_on_the_results": {"notes": ["Because of the f moments of U, none of the figures below is given as a value.", "They are fitted to E = −Σ J e·e over pairs of unit vectors, so a positive J favours parallel spins. There are 5 couplings, out to 7.7 Å, which take in those of longer bonds. Of the couplings, 1 is too small to tell from none, and taken as none. The fit misses the energies by 0.02 meV per spin, where those energies span 6.9 meV per spin. The spins are U 1.0 μB, by the orders' net moments. Spin–orbit coupling is left out, and the functional describes the f moments of U badly, so what follows may be far from the truth.", "The chief couplings in meV, each with the first atom's number of such neighbours and how their spins lie: U–U −1.42 (6 at 3.87 Å, 67% opposed), +0.02 (6 at 6.36 Å, 33% opposed), −0.30 (6 at 6.70 Å, 67% opposed), +0.19 (6 at 7.73 Å, parallel).", "All of one atom's couplings add up to: U +4.59 meV. In such a sum each counts as positive where it favours this order. In the model, parallel spins lie 6.8 meV per spin above this order, with the structure held.", "In the model this order is stable against every small turn, so no spiral, canting or other order lies lower.", "In a classical Monte Carlo (UppASD) it orders at 7.7 K, against 18 K in mean field. In one direction its order has next to no stiffness, since its layers or chains are hardly coupled or since couplings cancel, and a lone layer or chain of such spins never quite orders. So the Monte Carlo's figure is only an estimate: the temperature at which the order spreads across the finite sample that was simulated, or across one of its layers. Whether and where the real crystal orders would depend on its anisotropy and on quantum fluctuations, which are left out. Couplings that oppose this order cancel 43% of those that favour it. The Monte Carlo's figure is sensitive to errors in that share. The Curie–Weiss temperature is −35 K for these classical spins.", "Magnons, by UppASD's linear spin-wave theory without anisotropy: their band is 15 meV wide, and long waves travel at 7.3 km/s in the fastest direction and 0.85 in the slowest.", "The remaining notes are on the crystal's structure and ground state.", "An order of the f orbitals strains the crystal by up to 1.8% and shifts atoms by up to 0.01 Å, which is averaged out in the structure that is given."]}, "run_times": {"this_property": ["r²SCAN+U single point, 10 runs (spin-polarised): from 64 s (12 atoms, 54 k-points) to 2.9 min (24 atoms, 30 k-points) on 4 vCPUs (Intel Xeon), summing to 18 min.", "r²SCAN+U single point, 6 runs (24 atoms, 36 k-points, spin-polarised): 32 to 71 s each on 16 vCPUs, summing to 5.1 min.", "UppASD, classical Heisenberg Monte Carlo temperature scan with the model's ground state and spin waves (2 spins and 24 couplings per cell, supercells of some thousands of spins): 20 s on 16 vCPUs (Intel Xeon).", "Together these used 2.6 vCPU-hours."]}}